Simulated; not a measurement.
{"formula": "Nb3Ir", "space_group": "Pm-3n", "property": "relaxed structure and ground state", "method": {"name": "r²SCANh", "program": "dft", "in_general": "The crystal is relaxed with density functional theory in a plane-wave PAW code, using r²SCANh, a hybrid of r²SCAN with a tenth of exact exchange, with spin. DFT starts from a learned potential's guess (PET-MAD or PET-OMat) where that lies near the starting structure, and from the starting structure too where the guess goes far. A few collinear magnetic orders are tried wherever a moment survives, and the relaxation keeps the starting symmetry unless such an order lowers it. All this is at 0 K, for perfectly ordered crystals, without zero-point energy, spin–orbit coupling, a Hubbard U or long-range dispersion forces. Here r²SCAN relaxes each crystal first and searches its magnetic orders. r²SCANh then relaxes it again on a coarser k-mesh, and its energy is corrected to the usual mesh by the change that r²SCAN shows between the two. That leaves an error of about 2 meV per atom in an insulator, and up to 20 in a metal. Where both functionals give a crystal no moments and a gap of over 0.15 eV, and r²SCAN shows that the coarser mesh displaces its structure, that is corrected in the same way."}, "notes": ["r²SCANh began from r²SCAN's result, and ran on a coarser k-mesh. Its energy is corrected to the usual mesh by the change that r²SCAN shows between the two, which in a metal leaves it uncertain by 5 to 20 meV per atom."], "structure": {"cell": {"a": 5.142}, "sites": [["Nb", "6c", 0.25, 0, 0.5], ["Ir", "2a", 0, 0, 0]], "relaxed_in": "r²SCANh", "starting_structure": "a measured one from the Crystallography Open Database", "before_relaxation": {"space_group": "Pm-3n", "cell": {"a": 5.131}, "sites": [["Nb", "6c", 0.25, 0, 0.5], ["Ir", "2a", 0, 0, 0]]}}, "values": {"volume_Å3_per_atom": 16.99, "density_g_per_cm3": 11.5, "formation_energy_eV_per_atom": -0.547, "band_gap_eV": 0.0, "magnetic_order": "none"}, "measured": ["Measured at an unlisted temperature: a = 5.131 Å (Geller et al., Journal of the American Chemical Society 77, 1502, 1955; COD 4124664). The relaxed volume is 0.6% larger."], "notes_on_the_results": {"notes": ["Relaxed Nb₃Ir: space group Pm-3n, 8 atoms in the primitive cell, 16.99 Å³ per atom, 11.50 g/cm³", "Neighbours: Nb has 10 Nb (2 at 2.57 and 8 at 3.15 Å) and 4 Ir at 2.87 Å. Ir has 12 Nb at 2.87 Å [icosahedron].", "Formation energy: −0.547 eV per atom, from bcc Nb (space group Im-3m) and fcc Ir (space group Fm-3m).", "Magnetism: no moments. No lower state with moments came from a search in r²SCAN, or from a start with high spins in r²SCANh.", "r²SCAN had relaxed the crystal to 17.06 Å³ per atom.", "Band gap (r²SCANh): none, so it is a metal."]}, "run_times": {"this_calculation": ["r²SCAN single point, 7 runs (8 atoms): from 3 s (5×5×5 k-mesh) to 13 s (686 k-points) on 4 vCPUs, summing to 54 s.", "r²SCAN relaxation (8 atoms, 7×7×7 k-mesh, 4 steps): 12 s on 4 vCPUs (AMD EPYC).", "r²SCANh single point, 3 runs (8 atoms, 5×5×5 k-mesh): from 42 s to 54 s (both of those: spin-polarised) on 16 vCPUs, summing to 2.4 min.", "r²SCANh relaxation (8 atoms, 5×5×5 k-mesh, 4 steps): 60 s on 16 vCPUs (Intel Xeon).", "Together these used 58 vCPU-minutes."]}}